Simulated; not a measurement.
{"formula": "Na2Ti3O7", "space_group": "P2_1/m", "property": "relaxed structure and ground state", "method": {"name": "PBE0", "program": "dft", "in_general": "The crystal is relaxed with density functional theory in a plane-wave PAW code, using PBE0, a hybrid functional with a quarter of exact exchange, with spin. DFT starts from a learned potential's guess (PET-MAD or PET-OMat) where that lies near the starting structure, and from the starting structure too where the guess goes far. A few collinear magnetic orders are tried wherever a moment survives, and the relaxation keeps the starting symmetry unless such an order lowers it. All this is at 0 K, for perfectly ordered crystals, without zero-point energy, spin–orbit coupling, a Hubbard U or long-range dispersion forces. Here r²SCAN relaxes each crystal first and searches its magnetic orders. PBE0 then relaxes it again on a coarser k-mesh, and its energy is corrected to the usual mesh by the change that r²SCAN shows between the two. In HSE06, where we tested it, that leaves an error of about 2 meV per atom in an insulator, and up to 20 in a metal. Where both functionals give a crystal no moments and a gap of over 0.15 eV, and r²SCAN shows that the coarser mesh displaces its structure, that is corrected in the same way."}, "values": {"volume_Å3_per_atom": 12.05, "density_g_per_cm3": 3.46, "band_gap_eV": 5.65, "least_direct_gap_eV": 5.67, "magnetic_order": "none"}, "structure": {"cell": {"a": 8.569, "b": 3.775, "c": 9.126, "beta": 101.65}, "sites": [["Na", "2e", -0.001, 0.25, 0.1573], ["Na", "2e", 0.1792, 0.25, 0.5885], ["Ti", "2e", 0.5319, 0.25, 0.2801], ["Ti", "2e", 0.6461, 0.25, 0.9842], ["Ti", "2e", 0.7477, 0.25, 0.6752], ["O", "2e", 0.3064, 0.25, 0.3183], ["O", "2e", 0.4161, 0.25, 0.0443], ["O", "2e", 0.515, 0.25, 0.7533], ["O", "2e", 0.6507, 0.25, 0.4608], ["O", "2e", 0.7173, 0.25, 0.1858], ["O", "2e", 0.8225, 0.25, 0.9078], ["O", "2e", 0.9412, 0.25, 0.6539]], "relaxed_in": "PBE0", "starting_structure": "a measured one from the Crystallography Open Database", "before_relaxation": {"space_group": "P2_1/m", "cell": {"a": 8.571, "b": 3.804, "c": 9.135, "beta": 101.57}, "sites": [["Na", "2e", 0.008, 0.25, 0.154], ["Na", "2e", 0.182, 0.25, 0.595], ["Ti", "2e", 0.5278, 0.25, 0.2806], ["Ti", "2e", 0.642, 0.25, 0.9811], ["Ti", "2e", 0.7467, 0.25, 0.673], ["O", "2e", 0.291, 0.25, 0.313], ["O", "2e", 0.405, 0.25, 0.031], ["O", "2e", 0.497, 0.25, 0.745], ["O", "2e", 0.64, 0.25, 0.473], ["O", "2e", 0.721, 0.25, 0.195], ["O", "2e", 0.814, 0.25, 0.885], ["O", "2e", 0.938, 0.25, 0.645]]}}, "measured": ["Measured at an unlisted temperature: a = 8.571 Å, b = 3.804 Å, c = 9.135 Å and β = 101.57° (Andersson and Wadsley, Acta Crystallographica 14, 1245, 1961; COD 2310331). The relaxed volume is 0.9% smaller. In the measured cell, the relaxed fractional coordinates put every atom within 0.21 Å of its measured place."], "notes_on_the_results": {"notes": ["Relaxed Na₂Ti₃O₇: space group P2_1/m, 24 atoms in the primitive cell, 12.05 Å³ per atom, 3.46 g/cm³", "Neighbours: Na1 has 7 O at 2.47 to 2.74 Å. Na2 has 9 O (3 at 2.24 to 2.48 and 6 at 2.80 to 2.97 Å). Ti1 and Ti2 have 6 O at 1.75 to 2.18 Å [TiO₆ octahedron, uneven bonds, angles 78 to 105°]. Ti3 has 6 O (1 at 1.71 and 5 at 1.95 to 2.25 Å) [TiO₆ octahedron, uneven bonds, angles 76 to 104°]. O1 has 3 Ti (2 at 1.95 and 1 at 2.03 Å) and 2 Na at 2.74 and 2.89 Å. O2 has 4 Ti (2 at 1.96, 1 at 2.15 and 1 at 2.18 Å). O3 has 4 Ti (2 at 1.94, 1 at 2.18 and 1 at 2.25 Å, the nearest two 153° apart). O4 has 2 Ti at 1.75 and 1.97 Å (170° apart) and 2 Na at 2.48 Å. O5 has 2 Ti at 1.82 and 1.95 Å (108° apart) and 3 Na (1 at 2.48 and 2 at 2.80 Å). O6 has 2 Ti at 1.79 and 2.09 Å (107° apart) and 3 Na (1 at 2.47 and 2 at 2.57 Å). O7 has 1 Ti at 1.71 Å and 5 Na (1 at 2.24, 2 at 2.54 and 2 at 2.93 Å). The shortest Na–Ti distance is 3.04 Å, Ti–Ti 3.05 Å and Na–Na 3.44 Å.", "DFT ends in this structure both from the starting structure and from a learned potential's guess.", "Formation energy: −2.910 eV per atom, from bcc Na (space group Im-3m), ω-Ti (space group P6/mmm; PBE0 puts this form 12 meV per atom lower than hcp Ti) and O₂ molecules.", "Magnetism: no moments.", "r²SCAN had relaxed the crystal to 12.06 Å³ per atom.", "Band gap (PBE0): 5.65 eV, indirect, from Γ to the zone-boundary point k = (0, 0, 0.5). The least direct gap is 5.67 eV, at Γ. On this structure r²SCAN's gap is 3.62 eV, and its least direct gap is 3.63 eV. Here k is in the reciprocal axes of the conventional cell."]}, "run_times": {"this_calculation": ["The learned potential PET-MAD, first guess at the structure, which DFT may not use (24 atoms): 17 s on 4 vCPUs (Intel Xeon).", "r²SCAN single point, 4 runs (24 atoms): from 4 s (12 k-points) to 60 s (36 k-points, spin-polarised) on 4 vCPUs, summing to 2.2 min.", "r²SCAN single point (24 atoms, 150 k-points): 8 s on 16 vCPUs (AMD EPYC).", "r²SCAN relaxation, 2 runs (24 atoms): 36 s (36 k-points, 7 steps) and 47 s (30 k-points, 9 steps) on 16 vCPUs.", "PBE0 relaxation (24 atoms, 12 k-points, 7 steps): 4.7 min on 16 vCPUs (Intel Xeon).", "r²SCAN single point with band energies, 2 runs (24 atoms, 36 k-points): 9 s (bands at 93 k-points) and 9 s (bands at 37 k-points) on 16 vCPUs (AMD EPYC).", "PBE0 single point with band energies (24 atoms, 30 k-points, bands at 1 k-point): 50 s on 16 vCPUs (AMD EPYC).", "Together these used 2.1 vCPU-hours."]}}